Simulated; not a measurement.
{"formula": "HfPd8Sb2", "space_group": "Immm", "property": "electric field gradients and quadrupole couplings", "method": {"name": "r²SCAN", "program": "our DFT code", "known_error": "In our tests on 74 crystals, 83 quadrupole couplings of various elements lay typically 10% from the measured ones, and within 25% four times in five, though small ones can be far off."}, "notes": ["The gradients are for atoms at rest. Vzz is the tensor's principal value of largest size. A coupling is the size of eQVzz/h, for the isotope's tabulated quadrupole moment Q (Stone, IAEA, INDC(NDS)-0833, 2021). A site's number counts its element's sites in the structure's order.", "Spin–orbit coupling is left out, which can move the gradients at and beside Hf and Sb. In our tests it moved some heavy elements' by next to nothing, and Bi's in Bi₂Se₃ by over half."], "caution": "Some of these results are doubtful; see the notes after them.", "structure": {"cell": {"a": 3.998, "b": 7.509, "c": 12.406}, "sites": [["Hf", "2a", 0, 0, 0], ["Pd", "4h", 0, 0.2232, 0.5], ["Pd", "4j", 0.5, 0, 0.1497], ["Pd", "8l", 0, 0.2618, 0.1655], ["Sb", "4i", 0, 0, 0.3298]], "relaxed_in": "r²SCAN", "starting_structure": "a calculated one from the Alexandria database"}, "values": {"sites": {"Hf": {"Vzz_1e21_V_per_m2": -1.35, "asymmetry": 0.8, "isotope": "177Hf", "quadrupole_coupling_size_MHz": 110, "highest_NQR_line_MHz": 21.9}, "Pd1": {"Vzz_1e21_V_per_m2": -4.85, "asymmetry": 0.16, "isotope": "105Pd", "quadrupole_coupling_size_MHz": 77.4, "highest_NQR_line_MHz": 23.1}, "Pd2": {"Vzz_1e21_V_per_m2": -8.56, "asymmetry": 0.47, "isotope": "105Pd", "quadrupole_coupling_size_MHz": 137, "highest_NQR_line_MHz": 39.4}, "Pd3": {"Vzz_1e21_V_per_m2": 3.93, "asymmetry": 0.3, "isotope": "105Pd", "quadrupole_coupling_size_MHz": 62.7, "highest_NQR_line_MHz": 18.5}, "Sb": {"Vzz_1e21_V_per_m2": 2.63, "asymmetry": 0.79, "Vzz_axis": "along c", "isotope": "121Sb", "quadrupole_coupling_size_MHz": 34.5, "highest_NQR_line_MHz": 9.45}}}, "ground_state": {"method": "r²SCAN", "program": "our DFT code", "energy_above_hull_meV_per_atom": 33, "magnetic_order": "none"}, "notes_on_the_results": {"notes": ["At Sb, a coarser mesh of k-points changes the gradient by 9%.", "By Löwdin's projections, Sb's p orbital along the axis of Vzz holds 1.13 electrons, and the two across it 1.12 each on average. These counts move charge from anions to cations, so they compare only between sites with like neighbours, and to about 0.03 electron. In our tests an imbalance of under 0.2 electron followed the gradient poorly.", "The gradient at Pd1, Pd2 and Pd3 is what is left of large parts that cancel. In our repeats of gradients over 0.3 × 10²¹ V/m² that passed our other checks, our DFT code's and VASP's sizes differed by over a quarter at 3 of 36 sites of Pd and 12 of 55 of Pt.", "At Hf, Pd1, Pd2 and Pd3, a coarser mesh of k-points may change the gradient by up to a quarter, or by 0.04 × 10²¹ V/m² where it is small.", "Where the asymmetry is near 1, Vzz's sign and axis say little."]}, "run_times": {"this_property": ["Our DFT code, r²SCAN single point with electric field gradients, 2 runs (11 atoms): 13 s (540 k-points) and 22 s (1,080 k-points) on 16 vCPUs (AMD EPYC).", "Our DFT code, r²SCAN single point (11 atoms, 540 k-points): 19 s on 16 vCPUs (AMD EPYC).", "Together these used 14 vCPU-minutes."]}}